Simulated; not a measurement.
{"material": "Zr₂Ni on GaSb(001)", "family": "metallic compounds on III–V and II–VI semiconductors", "design": {"semiconductor": "GaSb", "face": "(001)", "contact": "Zr2Ni"}, "name": "Zr₂Ni on GaSb(001)", "semiconductor": "GaSb", "semiconductor_face": "(001)", "contact": "Zr2Ni", "contact_structure": "relaxed from COD 1539772", "contact_space_group": "I4/mcm", "spin": "none, so any magnetic order is left out", "terminating_element": null, "segregated_element": null, "method": "Periodic cells of alternating semiconductor and contact, each with two interfaces and its own orientation of the contact, which takes the strain. The learned potential PET-MAD chose each cell's endings and arrangement. Our DFT code then relaxed all but the semiconductor's middle in r²SCAN (PAW, 480 eV). A barrier joins r²SCAN's Fermi level to the bulk's HSE06 band edges through the electrostatic potential in that middle, with spin–orbit coupling in the valence edge. It and the interface energy are means of the cell's two interfaces. The interface energy is against the bulk semiconductor and the strained contact, whose strain energy is the learned potential's, at the chemical potentials given, which are in the middle of any range that is left free, and against the pure element for any added atoms. That with no reservoir has each cell at the potentials that favour it least, of those that the two crystals allow. A relaxation has settled once its forces are under 0.12 eV/Å and the next step promises under 0.03 eV, or once they are under 0.35 eV/Å and two steps have gained under 0.03 eV.", "check_against_measurements": {"summary": "This method failed its comparison with measurements on such contacts. Against 47 published barriers of cleanly laid contacts on III–V crystals, nearly all pure metals and two on an antimony-covered face, it was 0.30 eV off (root mean square), and 0.19 eV too low on average. The difference between two contacts on one crystal was 0.22 eV off, which is worse than the 0.17 eV of predicting none, though the difference between two semiconductors under one metal did beat that. These compounds, the ordered alloys and interface energies are unchecked. So these values are this method's, and aren't known to be a real contact's.", "properties": {}}, "notes": ["every interface is clean and at 0 K; the search lets the outer 3 to 4 Å of each crystal mix, which for a reactive metal can take up most or all of the contact, as that may be only 11 Å thick", "the search is short and can miss the lowest arrangement, and the barriers have no image lowering or band bending", "the k-mesh is shifted to leave out the zone's centre, so states at a band's very edge aren't sampled; a negative barrier means that the Fermi level lies in the band, and its size is rough", "VASP supplied the band edges' small steps from the k-mesh to the true extrema, and the spin–orbit shift"], "caution": "Some of these results are doubtful; see the notes after them.", "electron_barrier_eV": 0.31, "hole_barrier_eV": 0.23, "hse06_band_gap_eV": 0.54, "interface_energy_J_per_m2": -0.15, "interface_energy_with_no_reservoir_J_per_m2": -0.06, "values_are": "means over the cells", "cells_without_a_result": 0, "barrier_standard_error_eV": 0.09, "barrier_standard_error_is": "from the difference between a cell's two interfaces", "chemical_potentials_against_the_elements_eV": {"Ga": -0.23, "Sb": -0.23, "Zr": -0.23, "Ni": -0.47}, "cells": [{"contact_face": "(101)", "contact_strains_percent": [4.1, 0.5], "area_angstrom2": 112.8, "formula": "Ga46Ni29Sb48Zr59", "electron_barrier_eV": 0.37, "hole_barrier_eV": 0.16, "interface_energy_J_per_m2": -0.06, "rough_electron_barriers_at_the_semiconductors_upper_and_lower_faces_from_the_field_in_its_middle_eV": [0.28, 0.47], "k_mesh": [4, 2, 1], "largest_force_eV_per_angstrom": 0.09, "relaxation_settled": true, "thickest_mixed_layer_angstrom": 2.2, "contact_atoms": 88, "contact_atoms_over_3.6_angstrom_from_the_semiconductors": 49, "structure_from_the_learned_potential": {"lattice_angstrom": [[8.672, 0.0, 0.0], [0.0, 13.008, 0.0], [-2.221, 0.5, 37.731]], "species": ["Zr", "Zr", "Zr", "Zr", "Ni", "Ni", "Ni", "Ni", "Zr", "Zr", "Zr", "Zr", "Sb", "Zr", "Zr", "Zr", "Ni", "Ni", "Ni", "Ni", "Zr", "Zr", "Zr", "Zr", "Sb", "Sb", "Sb", "Ga", "Ga", "Sb", "Ga", "Sb", "Ga", "Ga", "Ga", "Ga", "Ga", "Ga", "Sb", "Sb", "Sb", "Sb", "Sb", "Sb", "Ga", "Ga", "Ga", "Ga", "Ga", "Ga", "Sb", "Sb", "Sb", "Sb", "Sb", "Sb", "Ga", "Ga", "Ga", "Ga", "Ga", "Ga", "Sb", "Sb", "Sb", "Sb", "Sb", "Sb", "Ga", "Ga", "Ga", "Ga", "Ga", "Ga", "Sb", "Sb", "Sb", "Sb", "Sb", "Sb", "Ga", "Ga", "Ga", "Ga", "Ga", "Ga", "Sb", "Sb", "Sb", "Sb", "Sb", "Sb", "Ga", "Ga", "Ga", "Ga", "Ga", "Ga", "Sb", "Sb", "Sb", "Sb", "Sb", "Sb", "Ga", "Ga", "Ga", "Ga", "Ga", "Zr", "Zr", "Ni", "Zr", "Sb", "Sb", "Ga", "Sb", "Zr", "Ga", "Sb", "Sb", "Sb", "Zr", "Zr", "Zr", "Zr", "Ni", "Ni", "Ni", "Ni", "Zr", "Zr", "Zr", "Zr", "Zr", "Zr", "Zr", "Zr", "Ni", "Ni", "Ni", "Ni", "Zr", "Zr", "Zr", "Zr", "Zr", "Zr", "Zr", "Zr", "Ni", "Ni", "Ni", "Ni", "Zr", "Zr", "Zr", "Zr", "Zr", "Zr", "Zr", "Zr", "Ni", "Ni", "Ni", "Ni", "Zr", "Zr", "Zr", "Zr", "Zr", "Zr", "Zr", "Zr", "Ni", "Ni", "Ni", "Ni", "Zr", "Zr", "Zr", "Zr"], "cartesian_positions_angstrom": [[7.536, 7.023, -14.22], [3.126, 3.771, -14.165], [7.497, 0.563, -14.087], [3.16, 10.324, -14.039], [4.829, 8.159, -13.898], [0.531, 11.372, -13.719], [4.857, 1.672, -13.685], [0.465, 4.866, -13.692], [6.579, 10.353, -13.6], [2.227, 7.088, -13.556], [2.302, 0.572, -13.388], [6.656, 3.789, -13.44], [4.847, 5.898, -12.522], [0.642, 2.763, -11.976], [4.893, 12.49, -11.974], [0.397, 9.217, -12.001], [6.605, 8.014, -12.043], [6.633, 1.729, -11.898], [2.279, 4.939, -11.924], [2.265, 11.245, -11.741], [8.46, 12.435, -11.393], [4.152, 8.961, -11.407], [4.102, 2.808, -11.356], [8.201, 5.887, -11.341], [6.56, 10.421, -10.64], [2.001, 7.13, -10.525], [2.379, 0.466, -10.369], [6.626, 3.676, -10.274], [2.047, 9.909, -9.738], [6.434, 0.815, -9.626], [6.491, 7.84, -9.677], [2.077, 4.002, -9.594], [8.642, 8.662, -8.595], [4.614, 4.272, -8.6], [4.227, 8.68, -8.566], [0.109, 0.007, -8.488], [8.354, 4.312, -8.44], [4.232, 0.055, -8.328], [4.316, 2.249, -6.845], [4.344, 6.48, -6.991], [4.338, 10.808, -6.916], [0.008, 2.161, -6.884], [0.008, 6.509, -6.918], [0.008, 10.831, -6.92], [6.504, 10.84, -5.366], [6.504, 2.168, -5.366], [6.504, 6.504, -5.366], [2.168, 10.84, -5.366], [2.168, 2.168, -5.366], [2.168, 6.504, -5.366], [6.504, 13.008, -3.833], [6.504, 4.336, -3.833], [6.504, 8.672, -3.833], [2.168, 13.008, -3.833], [2.168, 4.336, -3.833], [2.168, 8.672, -3.833], [0.0, 8.672, -2.3], [0.0, 0.0, -2.3], [0.0, 4.336, -2.3], [4.336, 8.672, -2.3], [4.336, 0.0, -2.3], [4.336, 4.336, -2.3], [0.0, 10.84, -0.766], [0.0, 2.168, -0.766], [0.0, 6.504, -0.766], [4.336, 10.84, -0.766], [4.336, 2.168, -0.766], [4.336, 6.504, -0.766], [2.168, 6.504, 0.766], [2.168, 10.84, 0.766], [2.168, 2.168, 0.766], [6.504, 6.504, 0.766], [6.504, 10.84, 0.766], [6.504, 2.168, 0.766], [2.168, 8.672, 2.3], [2.168, 13.008, 2.3], [2.168, 4.336, 2.3], [6.504, 8.672, 2.3], [6.504, 13.008, 2.3], [6.504, 4.336, 2.3], [4.336, 4.336, 3.833], [4.336, 8.672, 3.833], [4.336, 0.0, 3.833], [0.0, 4.336, 3.833], [0.0, 8.672, 3.833], [0.0, 0.0, 3.833], [4.336, 6.504, 5.366], [4.336, 10.84, 5.366], [4.336, 2.168, 5.366], [0.0, 6.504, 5.366], [0.0, 10.84, 5.366], [0.0, 2.168, 5.366], [6.499, 2.07, 6.913], [6.465, 6.502, 6.89], [6.544, 10.722, 6.981], [2.154, 2.292, 6.915], [2.237, 6.592, 6.988], [2.137, 10.748, 6.785], [1.799, 12.98, 8.112], [6.552, 4.296, 8.392], [2.276, 8.83, 8.537], [6.528, -0.062, 8.524], [6.96, 8.503, 8.577], [2.252, 4.405, 8.589], [3.904, 12.461, 9.403], [-0.032, 5.443, 9.673], [4.399, 9.72, 9.94], [8.773, 0.144, 10.185], [4.589, 3.825, 10.269], [0.423, 8.004, 10.627], [5.895, 6.165, 10.805], [6.378, 9.143, 10.958], [5.621, 11.986, 11.312], [3.695, 1.477, 11.44], [8.289, 10.771, 11.479], [0.925, 2.096, 11.604], [3.182, 7.299, 11.694], [2.327, 4.462, 11.747], [8.06, 4.58, 11.934], [2.955, 11.02, 12.622], [7.003, 1.218, 12.702], [7.217, 7.649, 12.851], [5.282, 3.479, 13.233], [5.339, 9.705, 13.489], [0.933, 12.9, 13.446], [1.049, 6.434, 13.714], [2.62, 2.17, 13.676], [7.102, 11.817, 13.804], [2.79, 8.704, 13.888], [6.999, 5.367, 13.936], [4.423, 0.158, 14.176], [0.118, 3.214, 14.219], [4.46, 6.502, 14.224], [0.227, 9.737, 14.221], [2.758, 4.28, 15.368], [2.8, 10.865, 15.601], [7.086, 1.045, 15.637], [7.069, 7.6, 15.741], [4.482, 2.218, 15.736], [0.189, 11.897, 15.803], [4.536, 8.672, 15.85], [0.146, 5.363, 15.923], [1.844, 1.064, 16.149], [6.237, 10.888, 16.189], [1.89, 7.611, 16.24], [6.172, 4.293, 16.175], [4.444, -0.014, 17.513], [0.136, 9.735, 17.554], [4.426, 6.425, 17.534], [0.123, 3.174, 17.526], [6.171, 2.14, 17.905], [1.854, 11.904, 17.908], [6.18, 8.656, 17.933], [1.852, 5.343, 17.867], [3.56, 3.184, 18.209], [7.926, -0.051, 18.294], [3.593, 9.706, 18.269], [7.923, 6.418, 18.315], [6.176, 10.833, 19.551], [1.831, 7.564, 19.507], [6.162, 4.282, 19.561], [1.845, 1.051, 19.555], [7.884, 2.129, 19.93], [3.559, 11.914, 19.915], [7.883, 8.658, 19.909], [3.571, 5.352, 19.872], [5.275, 1.055, 20.273], [0.938, 10.836, 20.294], [5.299, 7.543, 20.234], [0.943, 4.284, 20.25], [7.875, -0.046, 21.601], [3.52, 9.674, 21.516], [7.891, 6.41, 21.543], [3.524, 3.181, 21.558], [0.923, 2.108, 21.944], [5.278, 11.897, 21.893], [0.915, 8.633, 21.872], [5.26, 5.33, 21.914], [7.008, 3.19, 22.33], [2.658, -0.007, 22.338], [7.027, 9.726, 22.29], [2.664, 6.429, 22.146]]}, "structure_relaxed_in_r2scan": {"lattice_angstrom": [[8.672, 0.0, 0.0], [0.0, 13.008, 0.0], [-2.205, 0.513, 37.676]], "species": ["Zr", "Zr", "Zr", "Zr", "Ni", "Ni", "Ni", "Ni", "Zr", "Zr", "Zr", "Zr", "Sb", "Zr", "Zr", "Zr", "Ni", "Ni", "Ni", "Ni", "Zr", "Zr", "Zr", "Zr", "Sb", "Sb", "Sb", "Ga", "Ga", "Sb", "Ga", "Sb", "Ga", "Ga", "Ga", "Ga", "Ga", "Ga", "Sb", "Sb", "Sb", "Sb", "Sb", "Sb", "Ga", "Ga", "Ga", "Ga", "Ga", "Ga", "Sb", "Sb", "Sb", "Sb", "Sb", "Sb", "Ga", "Ga", "Ga", "Ga", "Ga", "Ga", "Sb", "Sb", "Sb", "Sb", "Sb", "Sb", "Ga", "Ga", "Ga", "Ga", "Ga", "Ga", "Sb", "Sb", "Sb", "Sb", "Sb", "Sb", "Ga", "Ga", "Ga", "Ga", "Ga", "Ga", "Sb", "Sb", "Sb", "Sb", "Sb", "Sb", "Ga", "Ga", "Ga", "Ga", "Ga", "Ga", "Sb", "Sb", "Sb", "Sb", "Sb", "Sb", "Ga", "Ga", "Ga", "Ga", "Ga", "Zr", "Zr", "Ni", "Zr", "Sb", "Sb", "Ga", "Sb", "Zr", "Ga", "Sb", "Sb", "Sb", "Zr", "Zr", "Zr", "Zr", "Ni", "Ni", "Ni", "Ni", "Zr", "Zr", "Zr", "Zr", "Zr", "Zr", "Zr", "Zr", "Ni", "Ni", "Ni", "Ni", "Zr", "Zr", "Zr", "Zr", "Zr", "Zr", "Zr", "Zr", "Ni", "Ni", "Ni", "Ni", "Zr", "Zr", "Zr", "Zr", "Zr", "Zr", "Zr", "Zr", "Ni", "Ni", "Ni", "Ni", "Zr", "Zr", "Zr", "Zr", "Zr", "Zr", "Zr", "Zr", "Ni", "Ni", "Ni", "Ni", "Zr", "Zr", "Zr", "Zr"], "cartesian_positions_angstrom": [[7.549, 7.018, -14.259], [3.136, 3.749, -14.187], [7.53, 0.549, -14.112], [3.174, 10.336, -14.059], [4.848, 8.124, -13.916], [0.502, 11.329, -13.732], [4.837, 1.638, -13.722], [0.456, 4.864, -13.759], [6.599, 10.354, -13.562], [2.253, 7.086, -13.538], [2.279, 0.581, -13.389], [6.644, 3.747, -13.444], [4.835, 5.847, -12.492], [0.617, 2.756, -11.998], [4.88, 12.478, -11.986], [0.361, 9.156, -11.942], [6.635, 7.951, -12.055], [6.636, 1.686, -11.916], [2.268, 4.912, -11.978], [2.27, 11.245, -11.791], [8.491, 12.451, -11.4], [4.209, 8.93, -11.434], [4.13, 2.811, -11.373], [8.288, 5.836, -11.405], [6.569, 10.486, -10.6], [2.049, 7.097, -10.519], [2.382, 0.484, -10.398], [6.667, 3.631, -10.288], [2.074, 9.956, -9.773], [6.382, 0.816, -9.629], [6.496, 7.91, -9.675], [2.055, 4.008, -9.624], [8.653, 8.732, -8.602], [4.628, 4.272, -8.634], [4.213, 8.651, -8.567], [0.088, 0.014, -8.495], [8.328, 4.354, -8.438], [4.187, 0.04, -8.317], [4.321, 2.251, -6.854], [4.332, 6.465, -6.986], [4.34, 10.784, -6.91], [0.007, 2.172, -6.899], [0.012, 6.562, -6.926], [-0.004, 10.848, -6.901], [6.504, 10.84, -5.366], [6.504, 2.168, -5.366], [6.504, 6.504, -5.366], [2.168, 10.84, -5.366], [2.168, 2.168, -5.366], [2.168, 6.504, -5.366], [6.504, 13.008, -3.833], [6.504, 4.336, -3.833], [6.504, 8.672, -3.833], [2.168, 13.008, -3.833], [2.168, 4.336, -3.833], [2.168, 8.672, -3.833], [0.0, 8.672, -2.3], [0.0, 0.0, -2.3], [0.0, 4.336, -2.3], [4.336, 8.672, -2.3], [4.336, 0.0, -2.3], [4.336, 4.336, -2.3], [0.0, 10.84, -0.766], [0.0, 2.168, -0.766], [0.0, 6.504, -0.766], [4.336, 10.84, -0.766], [4.336, 2.168, -0.766], [4.336, 6.504, -0.766], [2.168, 6.504, 0.766], [2.168, 10.84, 0.766], [2.168, 2.168, 0.766], [6.504, 6.504, 0.766], [6.504, 10.84, 0.766], [6.504, 2.168, 0.766], [2.168, 8.672, 2.3], [2.168, 13.008, 2.3], [2.168, 4.336, 2.3], [6.504, 8.672, 2.3], [6.504, 13.008, 2.3], [6.504, 4.336, 2.3], [4.336, 4.336, 3.833], [4.336, 8.672, 3.833], [4.336, 0.0, 3.833], [0.0, 4.336, 3.833], [0.0, 8.672, 3.833], [0.0, 0.0, 3.833], [4.336, 6.504, 5.366], [4.336, 10.84, 5.366], [4.336, 2.168, 5.366], [0.0, 6.504, 5.366], [0.0, 10.84, 5.366], [0.0, 2.168, 5.366], [6.504, 2.077, 6.907], [6.458, 6.525, 6.888], [6.552, 10.735, 6.998], [2.155, 2.313, 6.925], [2.242, 6.57, 7.003], [2.135, 10.737, 6.789], [1.844, 12.987, 8.124], [6.498, 4.32, 8.39], [2.344, 8.822, 8.545], [6.549, -0.033, 8.54], [7.015, 8.521, 8.565], [2.272, 4.398, 8.648], [3.955, 12.428, 9.394], [-0.064, 5.44, 9.608], [4.471, 9.789, 9.867], [8.807, 0.141, 10.18], [4.646, 3.769, 10.342], [0.429, 7.966, 10.609], [5.819, 6.188, 10.861], [6.374, 9.105, 10.962], [5.655, 11.994, 11.38], [3.678, 1.438, 11.473], [8.298, 10.754, 11.502], [0.914, 2.119, 11.577], [3.142, 7.332, 11.745], [2.346, 4.461, 11.848], [8.043, 4.623, 11.928], [2.966, 11.043, 12.639], [7.018, 1.224, 12.715], [7.264, 7.636, 12.85], [5.284, 3.441, 13.26], [5.318, 9.676, 13.47], [0.947, 12.911, 13.457], [1.056, 6.42, 13.774], [2.6, 2.197, 13.704], [7.07, 11.811, 13.817], [2.746, 8.725, 13.943], [6.975, 5.38, 13.943], [4.416, 0.134, 14.204], [0.106, 3.203, 14.218], [4.416, 6.465, 14.263], [0.17, 9.725, 14.274], [2.764, 4.246, 15.405], [2.755, 10.877, 15.606], [7.056, 1.041, 15.628], [7.035, 7.578, 15.744], [4.502, 2.206, 15.768], [0.186, 11.877, 15.821], [4.53, 8.666, 15.871], [0.115, 5.336, 15.953], [1.814, 1.05, 16.182], [6.207, 10.868, 16.209], [1.882, 7.598, 16.286], [6.169, 4.293, 16.192], [4.433, -0.026, 17.525], [0.123, 9.729, 17.582], [4.443, 6.429, 17.561], [0.128, 3.17, 17.519], [6.168, 2.115, 17.897], [1.838, 11.878, 17.908], [6.184, 8.651, 17.93], [1.858, 5.323, 17.859], [3.57, 3.147, 18.199], [7.897, -0.059, 18.273], [3.588, 9.698, 18.26], [7.897, 6.42, 18.313], [6.16, 10.831, 19.534], [1.828, 7.56, 19.51], [6.162, 4.292, 19.536], [1.832, 1.046, 19.528], [7.892, 2.139, 19.892], [3.548, 11.92, 19.899], [7.897, 8.672, 19.897], [3.562, 5.36, 19.845], [5.286, 1.05, 20.247], [0.942, 10.848, 20.275], [5.305, 7.551, 20.215], [0.963, 4.279, 20.2], [7.892, -0.048, 21.566], [3.55, 9.699, 21.491], [7.915, 6.413, 21.506], [3.558, 3.178, 21.498], [0.937, 2.117, 21.901], [5.276, 11.89, 21.87], [0.93, 8.64, 21.842], [5.264, 5.327, 21.881], [6.999, 3.176, 22.258], [2.656, 0.014, 22.3], [7.029, 9.732, 22.25], [2.687, 6.406, 22.126]]}}, {"contact_face": "(110)", "contact_strains_percent": [-0.8, -5.2], "area_angstrom2": 112.8, "formula": "Ga44Ni30Sb45Zr59", "electron_barrier_eV": 0.35, "hole_barrier_eV": 0.19, "interface_energy_J_per_m2": -0.09, "rough_electron_barriers_at_the_semiconductors_upper_and_lower_faces_from_the_field_in_its_middle_eV": [0.21, 0.48], "depth_of_the_deepest_atom_whose_bonding_differs_from_the_bulks_angstrom": 4.6, "k_mesh": [4, 2, 1], "largest_force_eV_per_angstrom": 0.039, "relaxation_settled": true, "thickest_mixed_layer_angstrom": 2.4, "contact_atoms": 89, "contact_atoms_over_3.6_angstrom_from_the_semiconductors": 49, "structure_from_the_learned_potential": {"lattice_angstrom": [[-8.672, 0.0, 0.0], [-4.336, -13.008, 0.0], [-0.063, 2.289, 36.002]], "species": ["Zr", "Zr", "Zr", "Zr", "Zr", "Ni", "Ni", "Ni", "Ni", "Ni", "Ni", "Ni", "Ni", "Zr", "Zr", "Zr", "Zr", "Zr", "Sb", "Ni", "Ni", "Sb", "Zr", "Zr", "Zr", "Zr", "Zr", "Zr", "Sb", "Zr", "Ga", "Sb", "Sb", "Zr", "Sb", "Ga", "Ga", "Ga", "Ga", "Ga", "Ga", "Sb", "Sb", "Sb", "Sb", "Sb", "Sb", "Ga", "Ga", "Ga", "Ga", "Ga", "Ga", "Sb", "Sb", "Sb", "Sb", "Sb", "Sb", "Ga", "Ga", "Ga", "Ga", "Ga", "Ga", "Sb", "Sb", "Sb", "Sb", "Sb", "Sb", "Ga", "Ga", "Ga", "Ga", "Ga", "Ga", "Sb", "Sb", "Sb", "Sb", "Sb", "Sb", "Ga", "Ga", "Ga", "Ga", "Ga", "Ga", "Sb", "Sb", "Sb", "Sb", "Sb", "Sb", "Ga", "Ga", "Ga", "Ga", "Ga", "Ga", "Sb", "Sb", "Sb", "Zr", "Sb", "Sb", "Sb", "Sb", "Sb", "Sb", "Ga", "Ga", "Ga", "Ga", "Ga", "Ga", "Ga", "Zr", "Zr", "Zr", "Zr", "Zr", "Ni", "Ni", "Ni", "Ni", "Ni", "Ni", "Ni", "Ni", "Ni", "Ni", "Zr", "Zr", "Zr", "Zr", "Zr", "Zr", "Zr", "Zr", "Zr", "Zr", "Zr", "Zr", "Zr", "Zr", "Zr", "Zr", "Zr", "Zr", "Zr", "Zr", "Ni", "Ni", "Ni", "Ni", "Ni", "Ni", "Ni", "Ni", "Ni", "Ni", "Zr", "Zr", "Zr", "Zr", "Zr", "Zr", "Zr", "Zr", "Zr", "Zr", "Zr", "Zr", "Zr", "Zr", "Zr"], "cartesian_positions_angstrom": [[-6.586, -12.545, -14.677], [-6.643, -7.415, -14.688], [-2.279, -4.802, -14.627], [-10.895, -9.988, -14.539], [-6.564, -2.102, -14.545], [-4.582, -3.731, -13.92], [-8.92, -8.427, -13.863], [-4.543, -6.114, -13.862], [-4.546, -8.791, -13.765], [-0.299, -0.859, -13.65], [-8.886, -3.415, -13.658], [-8.887, -6.03, -13.637], [-4.66, -11.243, -13.586], [-2.71, -2.18, -13.083], [-11.313, -12.486, -12.778], [-7.106, -10.022, -12.882], [-6.833, -4.82, -12.816], [-2.519, -7.32, -12.782], [-8.502, -12.686, -12.429], [-5.604, -2.439, -12.165], [-10.057, -9.631, -12.051], [-5.412, -7.39, -11.742], [-8.177, -2.017, -11.498], [-8.254, -7.702, -11.418], [-4.066, -4.616, -11.438], [-3.895, -9.946, -11.322], [-9.663, -4.893, -11.222], [-5.905, -12.518, -11.07], [-2.178, -2.393, -10.25], [-9.066, -10.901, -10.08], [-6.416, -9.808, -10.007], [-6.659, -4.014, -9.973], [-11.649, -12.516, -9.877], [-4.922, -1.376, -10.024], [-10.726, -8.077, -9.857], [-4.07, -4.345, -8.617], [-7.484, -12.72, -8.577], [-4.502, -8.744, -8.494], [-8.318, -8.582, -8.463], [-9.02, -4.363, -8.494], [-4.981, -12.969, -8.117], [-8.627, -6.489, -6.872], [-8.707, -2.221, -6.882], [-4.369, -6.503, -6.968], [-4.318, -2.076, -7.037], [-8.672, -10.812, -6.967], [-4.328, -10.788, -6.792], [-6.504, -10.84, -5.366], [-6.504, -6.504, -5.366], [-10.84, -10.84, -5.366], [-2.168, -6.504, -5.366], [-2.168, -2.168, -5.366], [-6.504, -2.168, -5.366], [-6.504, -8.672, -3.833], [-6.504, -4.336, -3.833], [-10.84, -8.672, -3.833], [-2.168, -4.336, -3.833], [-2.168, 0.0, -3.833], [-6.504, 0.0, -3.833], [0.0, 0.0, -2.3], [-4.336, -8.672, -2.3], [-4.336, 0.0, -2.3], [-8.672, -8.672, -2.3], [-8.672, -4.336, -2.3], [-4.336, -4.336, -2.3], [-4.336, -10.84, -0.766], [-4.336, -6.504, -0.766], [-8.672, -10.84, -0.766], [-8.672, -6.504, -0.766], [-8.672, -2.168, -0.766], [-4.336, -2.168, -0.766], [-6.504, -2.168, 0.766], [-10.84, -10.84, 0.766], [-2.168, -2.168, 0.766], [-6.504, -10.84, 0.766], [-6.504, -6.504, 0.766], [-2.168, -6.504, 0.766], [-6.504, 0.0, 2.3], [-10.84, -8.672, 2.3], [-2.168, 0.0, 2.3], [-6.504, -8.672, 2.3], [-6.504, -4.336, 2.3], [-2.168, -4.336, 2.3], [-4.336, -4.336, 3.833], [-4.336, 0.0, 3.833], [-8.672, -4.336, 3.833], [0.0, 0.0, 3.833], [-4.336, -8.672, 3.833], [-8.672, -8.672, 3.833], [-4.336, -2.168, 5.366], [-8.672, -10.84, 5.366], [-8.672, -2.168, 5.366], [-4.336, -10.84, 5.366], [-4.336, -6.504, 5.366], [-8.672, -6.504, 5.366], [-2.289, -6.552, 6.928], [-2.177, -2.143, 6.915], [-6.402, -6.532, 6.905], [-6.503, -2.126, 6.946], [-10.834, -10.893, 6.929], [-6.504, -10.811, 6.92], [-6.526, -12.971, 8.459], [-6.621, -4.383, 8.455], [-10.813, -12.988, 8.546], [-8.718, -6.429, 8.455], [-2.278, -4.317, 8.521], [-10.518, -8.754, 8.56], [-6.532, -8.668, 8.581], [-5.056, -2.431, 10.449], [-8.205, -2.378, 10.444], [-3.717, -10.423, 10.491], [-8.111, -12.714, 10.627], [-5.236, -7.608, 10.708], [-3.644, -5.19, 10.71], [-9.517, -10.294, 10.725], [-9.687, -5.16, 10.799], [-7.879, -7.673, 10.809], [-5.432, -12.885, 10.865], [-6.692, -5.058, 11.381], [-10.983, -12.906, 11.449], [-10.877, -7.75, 11.422], [-6.625, -10.235, 11.681], [-2.322, -2.52, 11.738], [-4.514, -3.839, 12.554], [-4.419, -8.973, 12.548], [-4.48, -1.108, 12.576], [-8.772, -3.8, 12.573], [-4.448, -6.396, 12.584], [-8.822, -11.59, 12.62], [-8.806, -8.967, 12.606], [-8.79, -1.155, 12.639], [-4.465, -11.613, 12.658], [-8.781, -6.386, 12.677], [-6.628, -2.475, 13.39], [-10.973, -10.298, 13.435], [-6.597, -7.66, 13.45], [-2.295, -5.124, 13.457], [-6.653, -12.886, 13.517], [-3.739, -2.49, 14.951], [-0.857, -2.49, 14.97], [-5.166, -5.08, 14.96], [-3.732, -7.707, 14.959], [-5.182, -10.277, 14.972], [-8.069, -10.279, 14.973], [-8.077, -5.062, 14.979], [-9.49, -7.706, 15.0], [-9.514, -12.884, 14.996], [-12.428, -12.894, 15.005], [-6.613, -7.691, 16.541], [-2.292, -5.118, 16.555], [-6.629, -2.459, 16.531], [-6.633, -12.877, 16.571], [-10.968, -10.289, 16.557], [-8.807, -6.398, 17.411], [-4.466, -3.796, 17.391], [-8.793, -1.172, 17.435], [-8.816, -11.575, 17.43], [-4.453, -8.991, 17.42], [-8.805, -8.992, 17.43], [-4.453, -6.405, 17.413], [-8.8, -3.765, 17.406], [-4.481, -1.176, 17.409], [-4.458, -11.579, 17.432], [-10.972, -7.738, 18.361], [-6.64, -5.087, 18.247], [-2.289, -2.488, 18.267], [-10.991, -12.851, 18.366], [-6.628, -10.279, 18.307], [-8.099, -7.667, 19.809], [-3.75, -5.148, 19.831], [-8.099, -2.442, 19.888], [-8.096, -12.915, 19.772], [-3.701, -10.283, 19.934], [-9.493, -10.278, 19.959], [-5.194, -7.724, 19.882], [-9.529, -5.044, 19.787], [-5.2, -2.532, 19.766], [-5.203, -12.86, 19.906]]}, "structure_relaxed_in_r2scan": {"lattice_angstrom": [[-8.672, 0.0, 0.0], [-4.336, -13.008, 0.0], [-0.049, 2.261, 35.965]], "species": ["Zr", "Zr", "Zr", "Zr", "Zr", "Ni", "Ni", "Ni", "Ni", "Ni", "Ni", "Ni", "Ni", "Zr", "Zr", "Zr", "Zr", "Zr", "Sb", "Ni", "Ni", "Sb", "Zr", "Zr", "Zr", "Zr", "Zr", "Zr", "Sb", "Zr", "Ga", "Sb", "Sb", "Zr", "Sb", "Ga", "Ga", "Ga", "Ga", "Ga", "Ga", "Sb", "Sb", "Sb", "Sb", "Sb", "Sb", "Ga", "Ga", "Ga", "Ga", "Ga", "Ga", "Sb", "Sb", "Sb", "Sb", "Sb", "Sb", "Ga", "Ga", "Ga", "Ga", "Ga", "Ga", "Sb", "Sb", "Sb", "Sb", "Sb", "Sb", "Ga", "Ga", "Ga", "Ga", "Ga", "Ga", "Sb", "Sb", "Sb", "Sb", "Sb", "Sb", "Ga", "Ga", "Ga", "Ga", "Ga", "Ga", "Sb", "Sb", "Sb", "Sb", "Sb", "Sb", "Ga", "Ga", "Ga", "Ga", "Ga", "Ga", "Sb", "Sb", "Sb", "Zr", "Sb", "Sb", "Sb", "Sb", "Sb", "Sb", "Ga", "Ga", "Ga", "Ga", "Ga", "Ga", "Ga", "Zr", "Zr", "Zr", "Zr", "Zr", "Ni", "Ni", "Ni", "Ni", "Ni", "Ni", "Ni", "Ni", "Ni", "Ni", "Zr", "Zr", "Zr", "Zr", "Zr", "Zr", "Zr", "Zr", "Zr", "Zr", "Zr", "Zr", "Zr", "Zr", "Zr", "Zr", "Zr", "Zr", "Zr", "Zr", "Ni", "Ni", "Ni", "Ni", "Ni", "Ni", "Ni", "Ni", "Ni", "Ni", "Zr", "Zr", "Zr", "Zr", "Zr", "Zr", "Zr", "Zr", "Zr", "Zr", "Zr", "Zr", "Zr", "Zr", "Zr"], "cartesian_positions_angstrom": [[-6.537, -12.508, -14.713], [-6.67, -7.36, -14.695], [-2.255, -4.794, -14.608], [-10.957, -9.971, -14.509], [-6.688, -2.095, -14.619], [-4.561, -3.668, -13.981], [-8.911, -8.463, -13.867], [-4.543, -6.082, -13.861], [-4.594, -8.736, -13.762], [-0.295, -0.823, -13.668], [-8.884, -3.393, -13.674], [-8.831, -6.009, -13.631], [-4.681, -11.216, -13.537], [-2.615, -2.159, -13.09], [-11.293, -12.474, -12.816], [-7.11, -10.027, -12.879], [-6.762, -4.69, -12.842], [-2.489, -7.353, -12.851], [-8.473, -12.694, -12.471], [-5.412, -2.038, -12.476], [-10.011, -9.639, -12.029], [-5.38, -7.312, -11.744], [-8.141, -2.029, -11.528], [-8.218, -7.708, -11.431], [-4.044, -4.548, -11.444], [-3.883, -9.928, -11.321], [-9.683, -4.849, -11.286], [-5.88, -12.519, -11.081], [-2.162, -2.371, -10.239], [-9.102, -10.968, -10.08], [-6.434, -9.808, -10.046], [-6.767, -4.116, -9.947], [-11.675, -12.547, -9.894], [-4.985, -1.534, -10.129], [-10.702, -8.017, -9.893], [-4.119, -4.352, -8.634], [-7.563, -12.834, -8.587], [-4.532, -8.756, -8.528], [-8.297, -8.618, -8.456], [-9.087, -4.418, -8.502], [-5.008, -12.995, -8.117], [-8.63, -6.514, -6.866], [-8.708, -2.257, -6.886], [-4.365, -6.518, -6.98], [-4.317, -2.086, -7.034], [-8.676, -10.842, -6.966], [-4.329, -10.793, -6.796], [-6.504, -10.84, -5.366], [-6.504, -6.504, -5.366], [-10.84, -10.84, -5.366], [-2.168, -6.504, -5.366], [-2.168, -2.168, -5.366], [-6.504, -2.168, -5.366], [-6.504, -8.672, -3.833], [-6.504, -4.336, -3.833], [-10.84, -8.672, -3.833], [-2.168, -4.336, -3.833], [-2.168, 0.0, -3.833], [-6.504, 0.0, -3.833], [0.0, 0.0, -2.3], [-4.336, -8.672, -2.3], [-4.336, 0.0, -2.3], [-8.672, -8.672, -2.3], [-8.672, -4.336, -2.3], [-4.336, -4.336, -2.3], [-4.336, -10.84, -0.766], [-4.336, -6.504, -0.766], [-8.672, -10.84, -0.766], [-8.672, -6.504, -0.766], [-8.672, -2.168, -0.766], [-4.336, -2.168, -0.766], [-6.504, -2.168, 0.766], [-10.84, -10.84, 0.766], [-2.168, -2.168, 0.766], [-6.504, -10.84, 0.766], [-6.504, -6.504, 0.766], [-2.168, -6.504, 0.766], [-6.504, 0.0, 2.3], [-10.84, -8.672, 2.3], [-2.168, 0.0, 2.3], [-6.504, -8.672, 2.3], [-6.504, -4.336, 2.3], [-2.168, -4.336, 2.3], [-4.336, -4.336, 3.833], [-4.336, 0.0, 3.833], [-8.672, -4.336, 3.833], [0.0, 0.0, 3.833], [-4.336, -8.672, 3.833], [-8.672, -8.672, 3.833], [-4.336, -2.168, 5.366], [-8.672, -10.84, 5.366], [-8.672, -2.168, 5.366], [-4.336, -10.84, 5.366], [-4.336, -6.504, 5.366], [-8.672, -6.504, 5.366], [-2.242, -6.557, 6.88], [-2.174, -2.156, 6.927], [-6.435, -6.579, 6.881], [-6.504, -2.135, 6.937], [-10.834, -10.88, 6.935], [-6.506, -10.838, 6.919], [-6.537, -12.986, 8.484], [-6.676, -4.391, 8.445], [-10.857, -13.001, 8.535], [-8.695, -6.437, 8.56], [-2.31, -4.358, 8.503], [-10.575, -8.715, 8.546], [-6.533, -8.704, 8.601], [-5.059, -2.42, 10.466], [-8.181, -2.352, 10.483], [-3.696, -10.404, 10.548], [-8.055, -12.69, 10.69], [-5.254, -7.597, 10.73], [-3.62, -5.194, 10.73], [-9.514, -10.322, 10.775], [-9.695, -5.102, 10.799], [-7.849, -7.734, 10.832], [-5.427, -12.854, 10.892], [-6.685, -5.053, 11.403], [-10.955, -12.892, 11.454], [-10.858, -7.739, 11.452], [-6.599, -10.257, 11.742], [-2.314, -2.482, 11.701], [-4.496, -3.821, 12.565], [-4.384, -8.955, 12.584], [-4.472, -1.117, 12.607], [-8.765, -3.781, 12.587], [-4.433, -6.394, 12.618], [-8.809, -11.572, 12.71], [-8.802, -8.977, 12.652], [-8.778, -1.153, 12.673], [-4.421, -11.614, 12.713], [-8.768, -6.383, 12.658], [-6.616, -2.47, 13.422], [-10.967, -10.285, 13.522], [-6.58, -7.664, 13.496], [-2.284, -5.102, 13.481], [-6.638, -12.89, 13.552], [-3.728, -2.485, 14.97], [-0.875, -2.492, 14.963], [-5.178, -5.079, 14.95], [-3.72, -7.682, 15.002], [-5.186, -10.277, 15.001], [-8.037, -10.272, 15.012], [-8.051, -5.072, 14.972], [-9.514, -7.688, 15.006], [-9.535, -12.889, 15.026], [-12.412, -12.891, 15.048], [-6.612, -7.672, 16.548], [-2.293, -5.102, 16.541], [-6.635, -2.484, 16.519], [-6.634, -12.882, 16.594], [-10.962, -10.272, 16.594], [-8.808, -6.396, 17.396], [-4.463, -3.791, 17.374], [-8.793, -1.186, 17.422], [-8.823, -11.576, 17.442], [-4.442, -8.976, 17.431], [-8.807, -8.985, 17.431], [-4.454, -6.389, 17.427], [-8.796, -3.773, 17.386], [-4.482, -1.172, 17.395], [-4.445, -11.573, 17.438], [-10.964, -7.7, 18.344], [-6.634, -5.078, 18.221], [-2.282, -2.494, 18.224], [-10.98, -12.879, 18.317], [-6.623, -10.269, 18.247], [-8.057, -7.657, 19.745], [-3.704, -5.112, 19.811], [-8.056, -2.481, 19.851], [-8.074, -12.905, 19.745], [-3.68, -10.264, 19.887], [-9.507, -10.257, 19.949], [-5.205, -7.692, 19.866], [-9.553, -5.05, 19.777], [-5.204, -2.537, 19.722], [-5.214, -12.883, 19.839]]}}, {"contact_face": "(110)", "contact_strains_percent": [-1.3, -4.7], "area_angstrom2": 112.8, "formula": "Ga48Ni30Sb51Zr62", "electron_barrier_eV": 0.25, "hole_barrier_eV": 0.29, "interface_energy_J_per_m2": -0.04, "rough_electron_barriers_at_the_semiconductors_upper_and_lower_faces_from_the_field_in_its_middle_eV": [0.09, 0.4], "depth_of_the_deepest_atom_whose_bonding_differs_from_the_bulks_angstrom": 4.7, "k_mesh": [4, 2, 1], "largest_force_eV_per_angstrom": 0.076, "relaxation_settled": true, "thickest_mixed_layer_angstrom": 2.4, "contact_atoms": 92, "contact_atoms_over_3.6_angstrom_from_the_semiconductors": 55, "structure_from_the_learned_potential": {"lattice_angstrom": [[-8.672, 0.0, 0.0], [-4.336, -13.008, 0.0], [-0.362, 3.06, 39.038]], "species": ["Zr", "Zr", "Zr", "Zr", "Zr", "Ni", "Ni", "Ni", "Ni", "Ni", "Ni", "Ni", "Ni", "Ni", "Ni", "Zr", "Zr", "Zr", "Zr", "Zr", "Zr", "Zr", "Zr", "Zr", "Zr", "Zr", "Zr", "Zr", "Zr", "Sb", "Sb", "Sb", "Sb", "Sb", "Sb", "Ga", "Ga", "Ga", "Ga", "Ga", "Ga", "Zr", "Sb", "Sb", "Sb", "Sb", "Sb", "Sb", "Ga", "Ga", "Ga", "Ga", "Ga", "Ga", "Sb", "Sb", "Sb", "Sb", "Sb", "Sb", "Ga", "Ga", "Ga", "Ga", "Ga", "Ga", "Sb", "Sb", "Sb", "Sb", "Sb", "Sb", "Ga", "Ga", "Ga", "Ga", "Ga", "Ga", "Sb", "Sb", "Sb", "Sb", "Sb", "Sb", "Ga", "Ga", "Ga", "Ga", "Ga", "Ga", "Sb", "Sb", "Sb", "Sb", "Sb", "Sb", "Ga", "Ga", "Ga", "Ga", "Ga", "Ga", "Sb", "Sb", "Sb", "Sb", "Sb", "Sb", "Ga", "Ga", "Ga", "Ga", "Ga", "Ga", "Sb", "Sb", "Sb", "Sb", "Zr", "Sb", "Sb", "Zr", "Sb", "Sb", "Sb", "Ga", "Ga", "Ga", "Ga", "Ga", "Ga", "Zr", "Zr", "Zr", "Zr", "Zr", "Ni", "Ni", "Ni", "Ni", "Ni", "Ni", "Ni", "Ni", "Ni", "Ni", "Zr", "Zr", "Zr", "Zr", "Zr", "Zr", "Zr", "Zr", "Zr", "Zr", "Zr", "Zr", "Zr", "Zr", "Zr", "Zr", "Zr", "Zr", "Zr", "Zr", "Ni", "Ni", "Ni", "Ni", "Ni", "Ni", "Ni", "Ni", "Ni", "Ni", "Zr", "Zr", "Zr", "Zr", "Zr", "Zr", "Zr", "Zr", "Zr", "Zr", "Zr", "Zr", "Zr", "Zr", "Zr"], "cartesian_positions_angstrom": [[-6.495, -4.018, -17.785], [-10.813, -6.489, -17.732], [-2.148, -1.551, -17.713], [-10.974, -11.731, -17.657], [-6.329, -9.319, -17.648], [-8.647, -10.535, -16.812], [-10.864, -9.097, -16.782], [-6.514, -6.577, -16.766], [-6.456, -1.451, -16.75], [-6.451, -11.955, -16.752], [-8.719, -0.231, -16.736], [-4.254, -7.796, -16.741], [-8.696, -5.377, -16.633], [-4.281, -2.649, -16.625], [-2.132, -4.002, -16.392], [-8.58, -8.019, -16.267], [-4.406, -0.021, -16.203], [-4.42, -5.202, -16.087], [-8.502, -2.825, -16.002], [-4.338, -10.494, -15.654], [-7.289, -0.19, -14.598], [-5.761, -7.783, -14.6], [-1.963, -1.069, -14.534], [-10.255, -10.382, -14.545], [-2.341, -7.008, -14.533], [-7.055, -10.732, -14.438], [-7.816, -5.499, -14.162], [-5.164, -2.536, -14.101], [-2.081, -4.05, -13.66], [-8.479, -8.405, -13.38], [-8.871, -12.732, -13.311], [-4.789, -5.309, -13.228], [-8.131, -2.702, -13.11], [-3.786, -9.052, -12.953], [-4.895, -12.08, -12.88], [-9.718, -6.327, -11.949], [-3.254, -2.059, -11.833], [-10.778, -11.047, -11.712], [-7.018, -6.502, -11.526], [-6.889, -10.922, -11.505], [-5.987, -2.25, -11.338], [-3.876, -6.909, -11.019], [-2.258, -4.363, -10.263], [-10.453, -8.718, -10.092], [-6.351, -8.692, -10.017], [-2.459, -0.147, -10.002], [-6.635, -0.062, -9.941], [-6.471, -4.406, -9.873], [-8.78, -4.329, -8.538], [-0.195, -0.077, -8.52], [-4.066, -8.678, -8.481], [-4.289, -4.329, -8.42], [-8.838, -12.996, -8.379], [-8.479, -8.599, -8.351], [-8.677, -6.434, -6.895], [-8.707, -2.19, -6.924], [-4.295, -6.522, -6.906], [-4.338, -2.163, -6.877], [-8.665, -10.818, -6.889], [-4.343, -10.871, -6.974], [-6.504, -10.84, -5.366], [-6.504, -6.504, -5.366], [-10.84, -10.84, -5.366], [-2.168, -6.504, -5.366], [-2.168, -2.168, -5.366], [-6.504, -2.168, -5.366], [-6.504, -8.672, -3.833], [-6.504, -4.336, -3.833], [-10.84, -8.672, -3.833], [-2.168, -4.336, -3.833], [-2.168, 0.0, -3.833], [-6.504, 0.0, -3.833], [0.0, 0.0, -2.3], [-4.336, -8.672, -2.3], [-4.336, 0.0, -2.3], [-8.672, -8.672, -2.3], [-8.672, -4.336, -2.3], [-4.336, -4.336, -2.3], [-4.336, -10.84, -0.766], [-4.336, -6.504, -0.766], [-8.672, -10.84, -0.766], [-8.672, -6.504, -0.766], [-8.672, -2.168, -0.766], [-4.336, -2.168, -0.766], [-6.504, -2.168, 0.766], [-10.84, -10.84, 0.766], [-2.168, -2.168, 0.766], [-6.504, -10.84, 0.766], [-6.504, -6.504, 0.766], [-2.168, -6.504, 0.766], [-6.504, 0.0, 2.3], [-10.84, -8.672, 2.3], [-2.168, 0.0, 2.3], [-6.504, -8.672, 2.3], [-6.504, -4.336, 2.3], [-2.168, -4.336, 2.3], [-4.336, -4.336, 3.833], [-4.336, 0.0, 3.833], [-8.672, -4.336, 3.833], [0.0, 0.0, 3.833], [-4.336, -8.672, 3.833], [-8.672, -8.672, 3.833], [-4.336, -2.168, 5.366], [-8.672, -10.84, 5.366], [-8.672, -2.168, 5.366], [-4.336, -10.84, 5.366], [-4.336, -6.504, 5.366], [-8.672, -6.504, 5.366], [-2.154, -6.436, 7.006], [-2.248, -2.024, 6.823], [-6.496, -6.583, 6.868], [-6.387, -2.253, 7.034], [-10.82, -10.794, 6.942], [-6.487, -10.844, 6.872], [-2.607, -4.102, 8.42], [-6.611, -8.733, 8.45], [-6.534, -12.93, 8.504], [-11.135, -12.966, 8.547], [-8.723, -2.25, 8.474], [-10.831, -8.672, 8.632], [-6.976, -4.714, 8.698], [-9.625, -6.035, 9.996], [-4.119, -1.298, 10.433], [-4.066, -11.312, 10.498], [-3.957, -6.301, 10.503], [-8.353, -8.78, 10.556], [-9.63, -11.134, 10.714], [-5.312, -8.662, 10.753], [-5.519, -3.573, 10.758], [-0.958, -0.916, 10.789], [-8.324, -3.611, 10.912], [-2.463, -3.552, 11.433], [-6.866, -0.901, 11.46], [-6.919, -11.394, 11.409], [-11.15, -8.766, 11.566], [-6.801, -6.132, 11.578], [-8.994, -7.427, 12.431], [-9.015, -12.679, 12.478], [-2.432, -6.137, 12.529], [-11.181, -11.352, 12.548], [-2.548, -0.945, 12.549], [-6.865, -8.763, 12.565], [-4.6, -4.829, 12.602], [-9.041, -2.232, 12.743], [-4.716, -10.028, 12.63], [-6.833, -3.525, 12.739], [-9.03, -4.897, 13.404], [-4.736, -12.614, 13.396], [-8.976, -10.068, 13.43], [-4.679, -2.282, 13.465], [-4.669, -7.452, 13.462], [-10.468, -12.641, 14.895], [-10.443, -7.459, 14.906], [-1.833, -2.232, 14.977], [-7.562, -7.451, 14.952], [-11.882, -10.044, 14.929], [-7.58, -12.653, 14.948], [-6.114, -4.885, 14.987], [-3.207, -4.873, 14.978], [-6.134, -10.051, 14.98], [-7.567, -2.24, 15.006], [-4.662, -7.467, 16.525], [-9.02, -10.053, 16.5], [-4.689, -2.238, 16.525], [-4.673, -12.642, 16.509], [-9.009, -4.877, 16.534], [-4.676, -4.858, 17.393], [-9.011, -7.466, 17.393], [-9.016, -12.648, 17.37], [-4.67, -10.064, 17.384], [-9.021, -2.254, 17.376], [-2.5, -6.16, 17.394], [-6.846, -8.767, 17.398], [-2.51, -0.945, 17.382], [-11.177, -11.349, 17.379], [-6.844, -3.566, 17.394], [-2.522, -3.539, 18.262], [-6.833, -6.179, 18.296], [-6.846, -11.376, 18.272], [-11.188, -8.767, 18.295], [-6.855, -0.943, 18.27], [-3.956, -6.14, 19.806], [-8.296, -8.77, 19.818], [-3.971, -0.955, 19.816], [-3.948, -11.367, 19.856], [-8.305, -3.555, 19.783], [-5.404, -3.544, 19.852], [-9.728, -6.158, 19.801], [-9.728, -11.365, 19.806], [-5.398, -8.782, 19.812], [-1.054, -0.944, 19.815]]}, "structure_relaxed_in_r2scan": {"lattice_angstrom": [[-8.672, 0.0, 0.0], [-4.336, -13.008, 0.0], [-0.355, 3.095, 39.006]], "species": ["Zr", "Zr", "Zr", "Zr", "Zr", "Ni", "Ni", "Ni", "Ni", "Ni", "Ni", "Ni", "Ni", "Ni", "Ni", "Zr", "Zr", "Zr", "Zr", "Zr", "Zr", "Zr", "Zr", "Zr", "Zr", "Zr", "Zr", "Zr", "Zr", "Sb", "Sb", "Sb", "Sb", "Sb", "Sb", "Ga", "Ga", "Ga", "Ga", "Ga", "Ga", "Zr", "Sb", "Sb", "Sb", "Sb", "Sb", "Sb", "Ga", "Ga", "Ga", "Ga", "Ga", "Ga", "Sb", "Sb", "Sb", "Sb", "Sb", "Sb", "Ga", "Ga", "Ga", "Ga", "Ga", "Ga", "Sb", "Sb", "Sb", "Sb", "Sb", "Sb", "Ga", "Ga", "Ga", "Ga", "Ga", "Ga", "Sb", "Sb", "Sb", "Sb", "Sb", "Sb", "Ga", "Ga", "Ga", "Ga", "Ga", "Ga", "Sb", "Sb", "Sb", "Sb", "Sb", "Sb", "Ga", "Ga", "Ga", "Ga", "Ga", "Ga", "Sb", "Sb", "Sb", "Sb", "Sb", "Sb", "Ga", "Ga", "Ga", "Ga", "Ga", "Ga", "Sb", "Sb", "Sb", "Sb", "Zr", "Sb", "Sb", "Zr", "Sb", "Sb", "Sb", "Ga", "Ga", "Ga", "Ga", "Ga", "Ga", "Zr", "Zr", "Zr", "Zr", "Zr", "Ni", "Ni", "Ni", "Ni", "Ni", "Ni", "Ni", "Ni", "Ni", "Ni", "Zr", "Zr", "Zr", "Zr", "Zr", "Zr", "Zr", "Zr", "Zr", "Zr", "Zr", "Zr", "Zr", "Zr", "Zr", "Zr", "Zr", "Zr", "Zr", "Zr", "Ni", "Ni", "Ni", "Ni", "Ni", "Ni", "Ni", "Ni", "Ni", "Ni", "Zr", "Zr", "Zr", "Zr", "Zr", "Zr", "Zr", "Zr", "Zr", "Zr", "Zr", "Zr", "Zr", "Zr", "Zr"], "cartesian_positions_angstrom": [[-6.466, -4.034, -17.761], [-10.8, -6.543, -17.73], [-2.138, -1.546, -17.726], [-10.904, -11.742, -17.711], [-6.38, -9.305, -17.698], [-8.636, -10.546, -16.83], [-10.849, -9.131, -16.812], [-6.541, -6.564, -16.782], [-6.419, -1.484, -16.839], [-6.437, -11.942, -16.787], [-8.717, -0.235, -16.809], [-4.245, -7.819, -16.747], [-8.726, -5.413, -16.636], [-4.227, -2.64, -16.649], [-2.108, -3.998, -16.396], [-8.606, -8.07, -16.272], [-4.365, -0.021, -16.249], [-4.373, -5.188, -16.154], [-8.501, -2.856, -16.048], [-4.328, -10.494, -15.826], [-7.257, -0.208, -14.779], [-5.764, -7.777, -14.679], [-1.92, -1.034, -14.572], [-10.303, -10.439, -14.496], [-2.36, -7.042, -14.537], [-7.026, -10.727, -14.426], [-7.714, -5.45, -14.214], [-5.301, -2.57, -14.181], [-2.064, -4.054, -13.686], [-8.449, -8.416, -13.388], [-8.856, -12.78, -13.351], [-4.783, -5.285, -13.284], [-8.172, -2.629, -13.15], [-3.837, -9.064, -12.982], [-4.723, -12.013, -12.927], [-9.722, -6.304, -12.05], [-3.174, -2.039, -11.918], [-10.622, -10.991, -11.646], [-7.03, -6.445, -11.531], [-6.872, -10.911, -11.55], [-5.928, -2.242, -11.379], [-3.794, -6.872, -11.112], [-2.289, -4.341, -10.255], [-10.566, -8.738, -9.982], [-6.374, -8.665, -10.032], [-2.416, -0.134, -10.044], [-6.574, -0.07, -9.952], [-6.48, -4.374, -9.874], [-8.792, -4.312, -8.549], [-0.156, -0.08, -8.547], [-4.147, -8.68, -8.444], [-4.31, -4.351, -8.404], [-8.781, -12.998, -8.382], [-8.495, -8.597, -8.354], [-8.681, -6.425, -6.896], [-8.704, -2.182, -6.927], [-4.306, -6.525, -6.884], [-4.333, -2.166, -6.875], [-8.66, -10.818, -6.882], [-4.353, -10.892, -6.962], [-6.504, -10.84, -5.366], [-6.504, -6.504, -5.366], [-10.84, -10.84, -5.366], [-2.168, -6.504, -5.366], [-2.168, -2.168, -5.366], [-6.504, -2.168, -5.366], [-6.504, -8.672, -3.833], [-6.504, -4.336, -3.833], [-10.84, -8.672, -3.833], [-2.168, -4.336, -3.833], [-2.168, 0.0, -3.833], [-6.504, 0.0, -3.833], [0.0, 0.0, -2.3], [-4.336, -8.672, -2.3], [-4.336, 0.0, -2.3], [-8.672, -8.672, -2.3], [-8.672, -4.336, -2.3], [-4.336, -4.336, -2.3], [-4.336, -10.84, -0.766], [-4.336, -6.504, -0.766], [-8.672, -10.84, -0.766], [-8.672, -6.504, -0.766], [-8.672, -2.168, -0.766], [-4.336, -2.168, -0.766], [-6.504, -2.168, 0.766], [-10.84, -10.84, 0.766], [-2.168, -2.168, 0.766], [-6.504, -10.84, 0.766], [-6.504, -6.504, 0.766], [-2.168, -6.504, 0.766], [-6.504, 0.0, 2.3], [-10.84, -8.672, 2.3], [-2.168, 0.0, 2.3], [-6.504, -8.672, 2.3], [-6.504, -4.336, 2.3], [-2.168, -4.336, 2.3], [-4.336, -4.336, 3.833], [-4.336, 0.0, 3.833], [-8.672, -4.336, 3.833], [0.0, 0.0, 3.833], [-4.336, -8.672, 3.833], [-8.672, -8.672, 3.833], [-4.336, -2.168, 5.366], [-8.672, -10.84, 5.366], [-8.672, -2.168, 5.366], [-4.336, -10.84, 5.366], [-4.336, -6.504, 5.366], [-8.672, -6.504, 5.366], [-2.15, -6.436, 7.005], [-2.227, -2.033, 6.828], [-6.502, -6.6, 6.89], [-6.438, -2.317, 6.988], [-10.822, -10.794, 6.959], [-6.496, -10.828, 6.861], [-2.608, -4.125, 8.439], [-6.63, -8.751, 8.487], [-6.505, -12.896, 8.526], [-11.192, -13.008, 8.522], [-8.728, -2.282, 8.552], [-10.89, -8.654, 8.647], [-6.967, -4.758, 8.756], [-9.606, -6.024, 10.075], [-4.063, -1.2, 10.494], [-3.985, -11.277, 10.547], [-3.94, -6.272, 10.527], [-8.321, -8.757, 10.594], [-9.596, -11.112, 10.78], [-5.301, -8.628, 10.777], [-5.474, -3.517, 10.795], [-0.934, -0.884, 10.792], [-8.306, -3.644, 10.959], [-2.421, -3.502, 11.461], [-6.839, -0.914, 11.449], [-6.846, -11.358, 11.398], [-11.112, -8.749, 11.606], [-6.764, -6.094, 11.647], [-8.946, -7.409, 12.486], [-8.975, -12.653, 12.53], [-2.388, -6.106, 12.522], [-11.138, -11.36, 12.617], [-2.5, -0.918, 12.578], [-6.816, -8.734, 12.612], [-4.566, -4.813, 12.617], [-8.99, -2.2, 12.744], [-4.68, -10.017, 12.662], [-6.796, -3.493, 12.768], [-9.0, -4.889, 13.466], [-4.691, -12.592, 13.43], [-8.922, -10.027, 13.482], [-4.624, -2.236, 13.498], [-4.621, -7.419, 13.472], [-10.434, -12.634, 14.936], [-10.429, -7.433, 14.934], [-1.783, -2.234, 14.994], [-7.526, -7.43, 14.986], [-11.84, -9.998, 14.96], [-7.537, -12.629, 14.967], [-6.089, -4.86, 15.018], [-3.177, -4.826, 14.998], [-6.091, -10.03, 14.992], [-7.541, -2.215, 15.024], [-4.646, -7.426, 16.518], [-8.991, -10.044, 16.515], [-4.646, -2.221, 16.534], [-4.649, -12.624, 16.5], [-8.984, -4.846, 16.535], [-4.649, -4.827, 17.39], [-8.992, -7.439, 17.368], [-8.984, -12.641, 17.363], [-4.649, -10.039, 17.376], [-8.994, -2.218, 17.383], [-2.483, -6.13, 17.388], [-6.82, -8.748, 17.389], [-2.48, -0.923, 17.392], [-11.158, -11.338, 17.372], [-6.818, -3.528, 17.404], [-2.476, -3.516, 18.236], [-6.803, -6.145, 18.254], [-6.818, -11.362, 18.24], [-11.17, -8.733, 18.24], [-6.826, -0.921, 18.232], [-3.954, -6.14, 19.782], [-8.279, -8.77, 19.742], [-3.946, -0.952, 19.79], [-3.927, -11.36, 19.788], [-8.282, -3.552, 19.758], [-5.371, -3.508, 19.806], [-9.694, -6.118, 19.742], [-9.698, -11.327, 19.751], [-5.357, -8.723, 19.78], [-1.019, -0.921, 19.806]]}}, {"contact_face": "(001)", "contact_strains_percent": [-5.2, -5.2], "area_angstrom2": 37.6, "formula": "Ga17Ni8Sb16Zr19", "electron_barrier_eV": 0.28, "hole_barrier_eV": 0.26, "interface_energy_J_per_m2": -0.4, "rough_electron_barriers_at_the_semiconductors_upper_and_lower_faces_from_the_field_in_its_middle_eV": [0.01, 0.55], "k_mesh": [4, 4, 1], "largest_force_eV_per_angstrom": 0.115, "relaxation_settled": true, "thickest_mixed_layer_angstrom": 2.7, "contact_atoms": 27, "contact_atoms_over_3.6_angstrom_from_the_semiconductors": 8, "structure_from_the_learned_potential": {"lattice_angstrom": [[4.336, 4.336, 0.0], [-4.336, 4.336, 0.0], [1.067, -0.46, 37.397]], "species": ["Zr", "Zr", "Zr", "Zr", "Ni", "Ni", "Ga", "Ga", "Zr", "Zr", "Zr", "Zr", "Sb", "Sb", "Ga", "Ga", "Sb", "Sb", "Ga", "Ga", "Sb", "Sb", "Ga", "Ga", "Sb", "Sb", "Ga", "Ga", "Sb", "Sb", "Ga", "Ga", "Sb", "Sb", "Ga", "Ga", "Sb", "Sb", "Ga", "Ga", "Zr", "Ga", "Zr", "Zr", "Sb", "Sb", "Ni", "Ni", "Zr", "Zr", "Zr", "Zr", "Ni", "Ni", "Zr", "Zr", "Zr", "Zr", "Ni", "Ni"], "cartesian_positions_angstrom": [[1.427, 5.074, -16.09], [-1.44, 5.072, -16.091], [-0.008, 7.972, -16.078], [-0.008, 2.176, -16.087], [2.16, 2.897, -14.722], [-2.178, 2.897, -14.721], [-0.007, 6.558, -13.65], [-0.008, 3.592, -13.661], [-2.709, 5.058, -13.195], [2.69, 5.064, -13.197], [-0.013, 7.54, -11.02], [0.012, 3.089, -10.972], [-2.144, 5.278, -10.287], [2.142, 5.291, -10.287], [0.001, 0.153, -8.536], [0.004, 4.433, -8.502], [0.0, 2.229, -6.895], [0.0, 6.581, -6.931], [-2.168, 2.168, -5.366], [2.168, 2.168, -5.366], [-2.168, 4.336, -3.833], [2.168, 4.336, -3.833], [0.0, 0.0, -2.3], [0.0, 4.336, -2.3], [0.0, 2.168, -0.766], [0.0, 6.504, -0.766], [-2.168, 2.168, 0.766], [2.168, 2.168, 0.766], [-2.168, 4.336, 2.3], [2.168, 4.336, 2.3], [0.0, 0.0, 3.833], [0.0, 4.336, 3.833], [0.0, 2.168, 5.366], [0.0, 6.504, 5.366], [-2.153, 2.176, 6.928], [2.15, 2.196, 6.866], [2.251, 4.302, 8.49], [-2.152, 4.4, 8.486], [0.039, 4.585, 10.097], [0.129, 8.418, 10.212], [2.146, 2.261, 10.848], [-0.812, 2.3, 10.906], [0.872, 6.185, 12.364], [3.813, 4.698, 12.838], [-2.025, 4.551, 13.117], [1.078, 3.411, 13.28], [-1.061, 6.763, 14.069], [-1.155, 2.409, 14.216], [1.02, 7.422, 15.501], [-0.405, 4.628, 15.657], [2.548, 4.604, 15.709], [1.054, 1.689, 15.695], [-1.104, 6.752, 17.081], [-1.115, 2.473, 17.046], [1.057, 3.174, 18.481], [-1.84, 4.608, 18.482], [3.958, 4.611, 18.482], [1.06, 6.062, 18.459], [-1.114, 2.442, 19.878], [-1.103, 6.775, 19.882]]}, "structure_relaxed_in_r2scan": {"lattice_angstrom": [[4.336, 4.336, 0.0], [-4.336, 4.336, 0.0], [1.054, -0.337, 37.397]], "species": ["Zr", "Zr", "Zr", "Zr", "Ni", "Ni", "Ga", "Ga", "Zr", "Zr", "Zr", "Zr", "Sb", "Sb", "Ga", "Ga", "Sb", "Sb", "Ga", "Ga", "Sb", "Sb", "Ga", "Ga", "Sb", "Sb", "Ga", "Ga", "Sb", "Sb", "Ga", "Ga", "Sb", "Sb", "Ga", "Ga", "Sb", "Sb", "Ga", "Ga", "Zr", "Ga", "Zr", "Zr", "Sb", "Sb", "Ni", "Ni", "Zr", "Zr", "Zr", "Zr", "Ni", "Ni", "Zr", "Zr", "Zr", "Zr", "Ni", "Ni"], "cartesian_positions_angstrom": [[1.456, 4.935, -16.067], [-1.465, 4.937, -16.087], [-0.016, 7.807, -16.018], [-0.002, 2.036, -16.037], [2.201, 2.77, -14.619], [-2.206, 2.773, -14.664], [-0.001, 6.256, -13.593], [-0.01, 3.586, -13.766], [-2.748, 4.952, -13.191], [2.733, 5.004, -13.182], [-0.031, 7.537, -11.026], [0.03, 3.632, -11.094], [-2.249, 5.474, -10.315], [2.248, 5.503, -10.3], [0.0, 0.22, -8.505], [-0.004, 4.453, -8.495], [0.001, 2.277, -6.859], [-0.002, 6.608, -6.944], [-2.168, 2.168, -5.366], [2.168, 2.168, -5.366], [-2.168, 4.336, -3.833], [2.168, 4.336, -3.833], [0.0, 0.0, -2.3], [0.0, 4.336, -2.3], [0.0, 2.168, -0.766], [0.0, 6.504, -0.766], [-2.168, 2.168, 0.766], [2.168, 2.168, 0.766], [-2.168, 4.336, 2.3], [2.168, 4.336, 2.3], [0.0, 0.0, 3.833], [0.0, 4.336, 3.833], [0.0, 2.168, 5.366], [0.0, 6.504, 5.366], [-2.157, 2.214, 6.904], [2.159, 2.24, 6.865], [2.272, 4.347, 8.464], [-2.151, 4.42, 8.467], [0.033, 4.537, 10.066], [0.178, 8.414, 10.207], [2.104, 2.356, 10.795], [-0.923, 2.243, 10.817], [0.86, 6.136, 12.311], [3.834, 4.734, 12.81], [-2.034, 4.528, 13.071], [1.085, 3.406, 13.262], [-1.048, 6.754, 13.998], [-1.19, 2.409, 14.224], [1.003, 7.433, 15.497], [-0.4, 4.607, 15.614], [2.552, 4.611, 15.659], [1.06, 1.684, 15.669], [-1.084, 6.792, 17.114], [-1.115, 2.455, 17.059], [1.046, 3.152, 18.505], [-1.859, 4.601, 18.455], [3.948, 4.615, 18.503], [1.044, 6.051, 18.478], [-1.145, 2.436, 19.895], [-1.119, 6.761, 19.903]]}}], "notes_on_the_results": {"notes": ["at electron barriers under 0.20 eV the Fermi level is inside r²SCAN's own conduction band, whose electrons may hold the barrier up", "in all of its cells the two crystals have mixed, so the interface isn't abrupt: the barrier there is that of the mixed layer found, and not of the contact's own crystal and face, and the interface energy includes the heat of that reaction, as far as this thin cell and short search let it go", "the search could add or remove atoms at the chemical potentials given, as if from a reservoir, and the interface energy includes what that gained; had the two crystals been their only source, with pure elements left over, the same cells would give −0.06 J/m², or less if those elements reacted in turn", "the calculated gap is 0.2 to 0.4 eV narrower than the measured one"]}, "run_times": ["structure search with the learned potential PET-MAD, 4 runs (60 to 191 atoms): 371 to 1,084 s each on 16 vCPUs (AMD EPYC).", "r²SCAN relaxation in our DFT code, 3 runs (178 to 191 atoms): 261 to 332 s each on 60 vCPUs (AMD EPYC).", "r²SCAN single point in our DFT code (182 atoms): 469 s on 60 vCPUs (AMD EPYC).", "r²SCAN single point in our DFT code, 2 runs (178 to 191 atoms): 140 to 653 s each on 60 vCPUs (AMD EPYC, Intel Xeon).", "r²SCAN relaxation in our DFT code (60 atoms): 48 s on 16 vCPUs (AMD EPYC).", "r²SCAN single point in our DFT code (60 atoms): 156 s on 16 vCPUs (Intel Xeon)."]}